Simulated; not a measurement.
{"formula": "C4H8Cl2NpO3", "space_group": "C2/c", "property": "surface energy and band edges", "of": {"face": "(1 1 0)", "termination": "H (out of HC), with H at 0.87 Å, C at 0.98 Å, half a plane of H at 1.40 Å, half a plane of C at 1.62 Å, half a plane of H at 1.91 Å, C at 2.01 Å, O at 3.06 Å, C (out of HC) at 3.32 Å and O at 3.45 Å beneath it as cut"}, "method": {"name": "r²SCAN+rVV10 on a slab, with HSE06 for the band edges that are marked so", "program": "dft", "known_error": "Magnets with a gap are untested, and on ten faces of other crystals ionisation energies were on average 0.8 eV too low in r²SCAN and 0.4 eV off in HSE06, and up to 1.7 and 1.1 too low."}, "notes": ["The slab was started in the crystal's magnetic order, and no other was tried at the face.", "Its f electrons can settle in other orbitals than the crystal's, which isn't checked directly. In our tests that moved a metal's surface energy by about 0.1 J/m², and made an oxide's far too high.", "Layers, chains or molecules can stay where the learned potential left them, with forces under the limit, so the outer atoms' moves are unsure.", "The moments are sizes, for each element's outermost atoms, however deep those lie. Each is within a sphere whose radius is about 0.4 of its atom's shortest bond, so a change in that bond at the face changes the value by that alone.", "The cut isn't flat, but goes round some atoms.", "The cut breaks no bond between nearest neighbours.", "The slab's atoms weren't shaken in DFT, so any distortion that orders the orbitals at the face may have been missed. In our tests with a U on six faces whose ions have a choice of orbitals, shaking lowered two surface energies, by 12 and 23%.", "The slab is bare and stoichiometric. A learned potential (PET-OMat) chose its cut and starting positions, from which r²SCAN+rVV10 relaxed it, with its middle held. A reconstruction may have been missed.", "The remaining notes are on the crystal's structure and ground state.", "A partly filled 5f shell has several states in r²SCAN, and a calculation can end in one that is up to 0.1 eV per atom above the lowest, with another gap and another ranking of the magnetic orders.", "The ground state's moments on neptunium are the spins alone, without the orbital moments that spin–orbit coupling brings. The real moments on neptunium, and their order, may be quite different, or they may vanish.", "r²SCAN puts the filled 5f levels of neptunium too high and the empty ones too low, so the real gap may be much wider than r²SCAN's.", "With spin–orbit coupling a gap in r²SCAN+rVV10 is usually too narrow, so it needn't be nearer the real one than the gap without.", "r²SCAN+rVV10 can choose the wrong magnetic order, or give one to a crystal that really has none."], "caution": "The crystal's structure or ground state is in some doubt; see the notes after the results.", "values": {"surface_energy_J_per_m2": 0.14, "ionisation_energy_eV": 5.89, "electron_affinity_eV": 4.71, "ionisation_energy_hse06_eV": 6.97, "electron_affinity_hse06_eV": 3.93, "gap_at_face_eV": 1.17, "tensile_surface_stress_averaged_over_directions_N_per_m": 0.0, "outer_atoms_move_out_from_slab_middle_A": {"H": -0.1}, "moment_within_spheres_of_topmost_atoms_μB": {"Np": 0.79}, "their_moment_within_spheres_in_the_crystal_μB": {"Np": 0.79}}, "structure": {"cell": {"a": 10.532, "b": 9.938, "c": 8.681, "beta": 110.82}, "sites": [["Np", "4e", 0, 0.0586, 0.25], ["H", "8f", 0.0752, 0.4676, 0.9368], ["H", "8f", 0.1358, 0.4033, 0.786], ["H", "8f", 0.1582, 0.3712, 0.1881], ["H", "8f", 0.1972, 0.3375, 0.4016], ["C", "8f", 0.0731, 0.4812, 0.8112], ["C", "8f", 0.1217, 0.379, 0.2909], ["O", "4e", 0, 0.2946, 0.25], ["O", "8f", 0.1772, 0.0614, 0.3275], ["Cl", "8f", 0, 0.158, 0.5549]], "relaxed_in": "r²SCAN+rVV10", "starting_structure": "a measured one from the Crystallography Open Database", "slab": {"atoms": 108, "thickness_A": 21.0, "surface_cell": {"a": 7.24, "b": 8.68, "gamma": 105.0}}}, "ground_state": {"method": "r²SCAN+rVV10", "program": "dft", "energy_above_hull_meV_per_atom": 171, "magnetic_order": "antiferromagnetic", "kind_of_order_is_decided_in_this_method": false}, "notes_on_the_results": {"notes": ["The values leave out spin–orbit coupling, which takes the crystal's gap from 1.17 to 0.86 eV, and can move both band edges.", "The remaining notes are on the crystal's structure and ground state.", "Its volume ends 6% smaller than in the measured structure from which it began. The calculation leaves out thermal and zero-point expansion.", "The magnetic order is undecided, since the lowest states are too close to rank with confidence.", "The gap depends on the order: in r²SCAN+rVV10 and on the same k-points, another state, with a net moment of 1.0 μB per formula unit, has a gap that is 0.15 eV narrower."]}, "run_times": {"this_property": ["The learned potential PET-OMat, first guess at the structure, which DFT may not use (36 atoms): 11 s on 4 vCPUs (Intel Xeon).", "The learned potential PET-OMat, screening and relaxations of candidate slabs, 4 runs: from 3.0 min (at most 96 atoms, 1 face) to 17 min (at most 200 atoms, 10 faces) on 16 vCPUs (AMD EPYC), summing to 31 min.", "r²SCAN+rVV10 relaxation in a fixed cell, 6 runs (spin-polarised, cell with vacuum): from 15 min (108 atoms, 6 k-points, 5 steps) to 1.8 h (108 atoms, 12 k-points, 7 steps) on 16 vCPUs (Intel Xeon), summing to 5.0 h.", "r²SCAN+rVV10 single point, 12 runs (spin-polarised): from 82 s (36 atoms, 80 k-points) to 43 min (72 atoms, 16 k-points, cell with vacuum) on 16 vCPUs (Intel Xeon), summing to 2.9 h.", "r²SCAN+rVV10 single point with band energies, 4 runs (spin-polarised): from 67 s (36 atoms, 18 k-points, bands at 1 k-point) to 36 min (108 atoms, 16 k-points, bands at 20 k-points, cell with vacuum) on 16 vCPUs (Intel Xeon), summing to 86 min.", "HSE06 single point with band energies, 2 runs (36 atoms, 18 k-points, bands at 5 k-points, spin-polarised): 6.2 to 7.2 min each on 16 vCPUs (Intel Xeon).", "PBEsol+U single point, 2 runs (36 atoms, 9 k-points, spin-polarised): 20 to 29 s each on 4 vCPUs (AMD EPYC).", "PBEsol+U search for the lowest filling of the orbitals (36 atoms, 9 k-points, spin-polarised, light settings): 70 s on 4 vCPUs (AMD EPYC).", "HSE06 single point, 3 runs (72 atoms, spin-polarised, cell with vacuum): from 61 min (4 k-points) to 88 min (9 k-points) on 16 vCPUs (Intel Xeon), summing to 3.9 h.", "Together these used 224 vCPU-hours.", "These runs were for 3 cuts of its faces together."]}}